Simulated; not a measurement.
{"formula": "Pb2Pa2O7", "space_group": "Cmmm", "property": "electric field gradients and quadrupole couplings", "method": {"name": "r²SCAN", "program": "dft", "known_error": "In our tests on 74 crystals, 83 quadrupole couplings of various elements lay typically 10% from the measured ones, and within 25% four times in five, though small ones can be far off."}, "notes": ["The gradients are for atoms at rest. Vzz is the tensor's principal value of largest size. A coupling is the size of eQVzz/h, for the isotope's tabulated quadrupole moment Q (Stone, IAEA, INDC(NDS)-0833, 2021). A site's number counts its element's sites in the structure's order. The gradients are calculated with harder PAW data than usual, which can change the gradients at elements other than Pa by about a tenth.", "Spin–orbit coupling is left out, which can move the gradients at and beside Pb and Pa. In our tests it moved some heavy elements' by next to nothing, and Bi's in Bi₂Se₃ by over half.", "The remaining notes are on the crystal's structure and ground state.", "Few compounds of Pa have been made, so a missing competing phase is likelier than usual.", "Where empty 5f levels set the gap, that in r²SCAN can be far narrower than a hybrid functional's, and we haven't tested it against measurement."], "caution": "Some of these results are doubtful; see the notes after them.", "values": {"sites": {"Pb": {"Vzz_1e21_V_per_m2": -21.2, "asymmetry": 0.49}, "Pa": {"Vzz_1e21_V_per_m2": 35.2, "asymmetry": 0.99}, "O1": {"Vzz_1e21_V_per_m2": 1.79, "asymmetry": 0.89, "isotope": "17O", "quadrupole_coupling_size_MHz": 1.11, "highest_NQR_line_MHz": 0.299}, "O2": {"Vzz_1e21_V_per_m2": -2.08, "asymmetry": 0.84, "isotope": "17O", "quadrupole_coupling_size_MHz": 1.29, "highest_NQR_line_MHz": 0.349}, "O3": {"Vzz_1e21_V_per_m2": -0.78, "asymmetry": 0.06, "isotope": "17O", "quadrupole_coupling_size_MHz": 0.485, "highest_NQR_line_MHz": 0.146}}}, "structure": {"cell": {"a": 7.245, "b": 8.267, "c": 5.686}, "sites": [["Pb", "4g", 0.2512, 0, 0], ["Pa", "4j", 0, 0.232, 0.5], ["O", "2c", 0.5, 0, 0.5], ["O", "4k", 0, 0, 0.2648], ["O", "8m", 0.25, 0.25, 0.2734]], "relaxed_in": "r²SCAN", "starting_structure": "a calculated one from the Alexandria database"}, "ground_state": {"method": "r²SCAN", "program": "dft", "energy_above_hull_meV_per_atom": 25, "magnetic_order": "none"}, "notes_on_the_results": {"notes": ["Where the asymmetry is near 1, Vzz's sign and axis say little."]}, "run_times": {"this_property": ["r²SCAN single point with electric field gradients (11 atoms, 240 k-points, 800 eV cutoff): 74 s on 4 vCPUs (Intel Xeon)."]}}